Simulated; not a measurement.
{"formula": "SrSnS2", "space_group": "Cm", "property": "Seebeck coefficient against doping and temperature", "of": {"carriers": "electrons"}, "method": {"name": "Boltzmann equation at a constant relaxation time, on HSE06's bands with spin–orbit coupling, as our own script fitted them to its levels and r²SCAN's", "program": "The DFT code and BoltzTraP2 26.3.1", "known_error": "In our tests on 16 doped crystals with gaps under 1 eV in r²SCAN, it missed 66 measured coefficients by 20 μV/K in the median, and nine in ten by under 70."}, "notes": ["BoltzTraP2 interpolated the bands from 442 k-points that symmetry leaves distinct, and misses further points near the edges by about 1 meV.", "Each mass is that of one parabolic band with as many electrons and the same conductivity or Seebeck coefficient. Those are of the electrons alone, and count the undoped crystal's own among them.", "The values without an axis are for grains of all orientations side by side. In so low a symmetry the axes are the conductivity's principal ones, which are found anew at each doping and temperature.", "While one sign of carrier conducts, the coefficient depends on how the relaxation time changes with energy, and not on its length. The second set of values has scattering in proportion to the density of states, which in doped crystals missed measurements by more, nearly always falling short, and sometimes had the wrong sign.", "Doping only moves the Fermi level in the static crystal's bands, which is crude at 10²¹ per cm³. Phonon drag and polarons are left out, and whether the crystal can be so doped or so heated isn't calculated."], "caution": "Some of these results are doubtful; see the notes after them.", "structure": {"cell": {"a": 5.958, "b": 5.909, "c": 5.965, "beta": 95.07}, "sites": [["Sr", "2a", 0, 0, 0], ["Sn", "2a", 0.517, 0, 0.4958], ["S", "2a", 0.0749, 0, 0.5029], ["S", "2a", 0.5035, 0, 0.06]], "relaxed_in": "r²SCAN+rVV10", "starting_structure": "a calculated one from the Alexandria database"}, "values": {"net_doping_per_cm3": [1e+18, 1e+19, 1e+20, 1e+21], "seebeck_coefficient_microvolt_per_K": {"300 K": [-390, -198, -59, null], "600 K": [-475, -280, -112, null], "900 K": [-489, -335, -157, null]}, "seebeck_coefficient_with_scattering_by_density_of_states_microvolt_per_K": {"300 K": [-348, -158, -29, null], "600 K": [-424, -229, -65, null], "900 K": [-419, -275, -98, null]}, "seebeck_coefficient_by_axis_microvolt_per_K": {"best conducting": {"300 K": [-391, -198, -59, null], "600 K": [-476, -280, -112, null], "900 K": [-495, -335, -157, null]}, "second": {"300 K": [-392, -199, -59, null], "600 K": [-476, -280, -112, null], "900 K": [-494, -334, -156, null]}, "third": {"300 K": [-380, -190, -61, null], "600 K": [-472, -278, -115, null], "900 K": [-443, -335, -160, null]}}, "conductivity_over_relaxation_time_1e18_per_ohm_m_s": {"300 K": [0.12, 1.3, 12, null], "600 K": [0.12, 1.2, 11, null], "900 K": [0.12, 1.1, 11, null]}, "conductivity_over_relaxation_time_by_axis_1e18_per_ohm_m_s": {"best conducting": {"300 K": [0.21, 2.2, 20, null], "600 K": [0.21, 2.1, 20, null], "900 K": [0.21, 2.0, 18, null]}, "second": {"300 K": [0.12, 1.2, 11, null], "600 K": [0.11, 1.1, 11, null], "900 K": [0.11, 1.1, 10, null]}, "third": {"300 K": [0.039, 0.39, 3.5, null], "600 K": [0.037, 0.36, 3.3, null], "900 K": [0.038, 0.34, 3.2, null]}}, "undoped_seebeck_coefficient_microvolt_per_K": {"600 K": -7, "900 K": -18}, "undoped_seebeck_coefficient_with_scattering_by_density_of_states_microvolt_per_K": {"600 K": 156, "900 K": 78}, "undoped_seebeck_coefficient_by_axis_microvolt_per_K": {"best conducting": {"600 K": -94, "900 K": -71}, "second": {"600 K": -18, "900 K": -45}, "third": {"600 K": 290, "900 K": 205}}, "undoped_conductivity_over_relaxation_time_1e18_per_ohm_m_s": {"600 K": 0.0017, "900 K": 0.041}, "undoped_conductivity_over_relaxation_time_by_axis_1e18_per_ohm_m_s": {"best conducting": {"600 K": 0.0026, "900 K": 0.067}, "second": {"600 K": 0.0015, "900 K": 0.037}, "third": {"600 K": 0.00083, "900 K": 0.02}}, "undoped_carriers_of_each_sign_per_cm3": {"600 K": 6800000000000000.0, "900 K": 1.8e+17}, "fermi_level_above_the_conduction_band_bottom_eV": {"300 K": [-0.05, 0.02, 0.17, null], "600 K": [-0.16, -0.03, 0.15, null], "900 K": [-0.29, -0.1, 0.13, null]}, "conductivity_mass_in_electron_masses": {"300 K": [0.23, 0.22, 0.24, null], "600 K": [0.23, 0.23, 0.25, null], "900 K": [0.25, 0.25, 0.27, null]}, "seebeck_mass_in_electron_masses": {"300 K": [0.45, 0.44, 0.43, null], "600 K": [0.43, 0.43, 0.45, null], "900 K": [0.45, 0.45, 0.47, null]}, "highest_power_factor_over_relaxation_time_1e10_W_per_m_K2_s": {"300 K": 5.3, "600 K": 14, "900 K": 27}, "doping_at_that_power_factor_per_cm3": {"300 K": 2e+19, "600 K": 7e+19, "900 K": 7e+20}, "seebeck_coefficient_at_that_power_factor_microvolt_per_K": {"300 K": -137, "600 K": -137, "900 K": -69}, "with_a_coefficient_of_at_least_100_microvolt_per_K": {"highest_power_factor_over_relaxation_time_1e10_W_per_m_K2_s": {"900 K": 27}, "doping_at_that_power_factor_per_cm3": {"900 K": 2e+20}, "seebeck_coefficient_at_that_power_factor_microvolt_per_K": {"900 K": -118}}, "gap_of_these_bands_eV": 0.82}, "ground_state": {"method": "r²SCAN+rVV10", "program": "dft", "energy_above_hull_meV_per_atom": 30, "magnetic_order": "none"}, "notes_on_the_results": {"notes": ["The bands are r²SCAN's, corrected by a fit to HSE06's own levels at 72 k-points. Near the edges the fit misses a point that is left out of it by about 1 meV, on average.", "The bands have a gap of 0.82 eV, against a gap of 0.65 eV in r²SCAN with spin–orbit coupling.", "Within 0.3 eV of their bottom, the conduction bands have minima at the zone-boundary point k = (0.5, 0.5, −0.5) (2 valleys). Here k is in the reciprocal axes of the conventional cell. Valleys with a barrier of under 15 meV between them count as one.", "The undoped crystal's own electrons and holes change the coefficient by 10 μV/K or more up to 10¹⁸ per cm³ at 900 K, and the second set's often at heavier doping and lower temperature too. Those values hang on the gap, and on giving electrons and holes the same relaxation time.", "The undoped values hang on the gap, and the coefficient above all on the assumption that electrons and holes have the same relaxation time. At 600 and 900 K the two sets disagree even in its sign, so the bands alone don't settle it. At 600 K they hold only for a perfect crystal, since a real one's defects can outnumber so few carriers. At 300 K the gap is too wide for the sums to give them.", "A null Seebeck coefficient at one doping is where the Fermi level would lie over 0.5 eV beyond the gap, which wasn't calculated.", "The highest power factor is sought among the dopings of 10¹⁷ to 10²¹ per cm³ that give the coefficient the carriers' own sign, and leave the Fermi level within 0.5 eV of the gap. At 900 K it is still rising at one of those limits. At 900 K its coefficient is under 100 μV/K in size, so the carriers' own conduction of heat would leave a poor thermoelectric.", "The remaining notes are on the crystal's structure and ground state.", "The crystal lies 30 meV per atom above another structure of this formula, one built by analogy with a form of BaSnS₂, in space group P2_1/c.", "At its size, the gap in r²SCAN+rVV10 is typically 20 to 40% too narrow, by our tests, and can be under half the real one."]}, "run_times": {"this_property": ["r²SCAN single point, 2 runs (4 atoms): 7 s (96 k-points) and 14 s (405 k-points) on 4 vCPUs (AMD EPYC).", "r²SCAN single point with band energies, 2 runs (4 atoms, 256 k-points): 12 s (bands at 38 k-points) and 17 s (bands at 309 k-points) on 4 vCPUs (AMD EPYC).", "r²SCAN+SOC single point with band energies, 4 runs (4 atoms, 192 k-points): from 10 s (bands at 170 k-points) to 28 s (bands at 115 k-points) on 16 vCPUs, summing to 74 s.", "r²SCAN+SOC single point with band energies (4 atoms, 192 k-points, bands at 4 k-points): 36 s on 4 vCPUs (Intel Xeon).", "Gaussian-process model of a hybrid's correction to the bands, 3 runs: 2 s each on 4 vCPUs (AMD EPYC), summing to 6 s.", "HSE06+SOC single point with band energies, 2 runs (4 atoms, 75 k-points, light settings): 38 s (bands at 20 k-points) and 92 s (bands at 28 k-points) on 16 vCPUs.", "BoltzTraP2, band interpolation and Boltzmann transport (4 atoms, 6 bands, 442 irreducible k-points): 9 s on 4 vCPUs (AMD EPYC).", "BoltzTraP2, band interpolation and search for valleys (4 atoms, 6 bands, 442 irreducible k-points): 8 s on 4 vCPUs (AMD EPYC).", "Together these used 62 vCPU-minutes."]}}